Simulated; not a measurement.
{"formula": "Y2FeCu", "space_group": "Amm2", "property": "altermagnetism and spin splitting", "method": {"name": "r²SCAN", "program": "dft", "known_error": "Its classing of a given order agreed with a second analysis for all 137 antiferromagnets in our tests, so it is as sure as the calculated order and structure."}, "notes": ["The remaining notes are on the crystal's structure and ground state.", "r²SCAN puts the magnetic metals Cr, Fe and Co too low in energy beside many of their compounds, so one that has been made can seem unstable, most of all where that element is among its competing phases.", "r²SCAN can give a metal moments that are too large, or that the real one lacks, and can choose the wrong order."], "structure": {"cell": {"a": 4.082, "b": 4.006, "c": 10.684}, "sites": [["Y", "2a", 0, 0, 0], ["Y", "2b", 0.5, 0, 0.2887], ["Fe", "2a", 0, 0, 0.7072], ["Cu", "2b", 0.5, 0, 0.578]], "relaxed_in": "r²SCAN", "starting_structure": "a calculated one from the Alexandria database"}, "values": {"is_altermagnet": false, "largest_spin_moment_within_a_sphere_μB": 2.61}, "ground_state": {"method": "r²SCAN", "program": "dft", "energy_above_hull_meV_per_atom": 107, "magnetic_order": "antiferromagnetic"}, "notes_on_the_results": {"notes": ["In the calculated order, spins are parallel out to 4.08 Å, and opposed in half of the Fe–Fe pairs at 5.71 Å and in all at 7.02 Å. The real crystal's pattern can be another.", "It isn't an altermagnet, since a translation takes one spin's atoms to the other's, which makes the two spins' bands the same at every k-point. None of the orders that were searched is one."]}}